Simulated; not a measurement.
{"film": "amorphous ZnSnO₃", "guest": "Y", "charge": "+3", "method": "Plane-wave PAW DFT in our DFT code, at Γ, in fixed periodic cells with one added atom of the guest. Many starts were proposed by a learned potential, and r²SCAN found every structure here, with a cutoff of 330 eV, coarse grids and a held total spin. Energies are single points at those structures, with a free spin and the program's search for lower electronic states, in r²SCAN, r²SCAN+rVV10 and PBEsol at 570 eV, and in HSE06 and DD-PBE0 at 510 eV. (The cutoffs are smooth, and the program's warnings quote their upper ends, 10% higher.) Another method may prefer another site, spin or path than r²SCAN's. DD-PBE0 is PBE0 with 1/ε∞ of exact exchange, here 0.24. A full shell with a wide gap was tested for a magnetic state only in r²SCAN. There is no spin–orbit coupling, and no thermal or zero-point term. A cell's highest filled and lowest empty Kohn–Sham levels are given where they lie at the guest, shifted for its images, which can put them outside the gap.", "cells": "The film is modelled by 6 periodic cells, with no surface, which were chosen from 8 for a low energy and a wide gap. First the learned potential PET-MAD-S 1.6 quenched them from the melt at a median rate of about 60 K/ps, with springs to keep hot anions from pairing. r²SCAN, in an earlier build of our DFT code, then aged each by keeping whichever of over 100 local disturbances lowered it, and r²SCAN+rVV10 relaxed it to zero stress. This record uses 2 of them.", "check_against_measurements": "This film and charge haven't been checked. In the method's main check, which it missed, singly charged ions' barriers in SiO₂ and As₂Se₃ were about a quarter too low. Six looser comparisons were from 56% too low to 31% too high, and four disputed or doubtful measurements were missed by factors of 2 to 9.", "known_errors": "Cells' barriers scatter by a median 21% of their mean. A missed chain leaves a barrier too high, and a missed site too low. Searched twice as hard from another seed, 11 barriers under 2.8 eV moved by a mean of 7% (37% at worst). Higher ones are usually too high: 11 moved by a mean of 12% (39% at worst), mostly downwards. The RPA, at r²SCAN's structures, differed from 113 full shells' barriers by a mean of 4%, and VASP's r²SCAN from 14 barriers by 1%. In cells four times as large, 9 barriers at charge +1 moved by a mean of 1.4%, and 3 other saddles weren't found again. Real films have rarer and deeper traps, and other defects, than a few small cells do.", "film_alone": {"atoms_in_a_cell": {"O": 63, "Sn": 21, "Zn": 21}, "density_g_per_cm3": 6.42, "r²SCAN_permittivity_at_Γ_as_a_median_of_three_cells": {"static": 15.03, "optical": 4.12}, "gap_at_Γ_eV": {"r²SCAN": 1.27, "r²SCAN+rVV10": 1.23, "PBEsol": 0.72, "HSE06": 2.41, "DD-PBE0": 3.04}}, "definitions": "A cell's barrier is the highest top on the lowest chain of hops found that takes the guest from its lowest site to a site at least 10 Å away, and counts from the lowest site. The search, in r²SCAN, pulled the guest from the low sites in many directions, ran elastic bands between some of them, converged the saddles that mattered, and relaxed to both sides of each. The other methods were run only at the first site and r²SCAN's one or two highest tops, so they can miss their own highest. It's that atom's own barrier, with no field and no other defect. The charge is the whole cell's, and the barrier has no correction for its images. The film's strain energy is that of its atoms as they stand, with the guest taken away, over the untouched film. Its lasting change compares the last site with the first, each emptied and relaxed. Two of the film's atoms count as bonded up to 0.33 Å over their covalent radii's sum, unless both are Si, Ge, B or P and they share two or more N, O or C neighbours. A bond is listed as broken or made only if their distance also changes by over 0.5 Å, and a metal's contacts with metals, Si or Ge aren't listed.", "this_charge's_mean_energy_over_the_stablest_at_mid-gap_eV": {"r²SCAN": 0.0, "HSE06": 0.0}, "mean_barrier_eV": {"r²SCAN": 3.79, "r²SCAN+rVV10": 3.81, "PBEsol": 3.59, "HSE06": 3.73, "DD-PBE0": 3.75}, "methods_spread_percent_of_r²SCAN's": 6, "methods_agree_on_the_cells'_order": true, "rates": {"about": "log₁₀ of the rate a second of such a move, from each method's mean barrier, with an assumed prefactor of 10¹³ a second, no field, and the film and the charge unchanged. An error of 0.2 eV is 1.5 powers of ten at 400 °C.", "100 °C": {"r²SCAN": -38.2, "r²SCAN+rVV10": -38.5, "PBEsol": -35.5, "HSE06": -37.4, "DD-PBE0": -37.6, "r²SCAN's_slowest_and_fastest_cells": [-40.9, -35.4]}, "400 °C": {"r²SCAN": -15.4, "r²SCAN+rVV10": -15.5, "PBEsol": -13.9, "HSE06": -14.9, "DD-PBE0": -15.1, "r²SCAN's_slowest_and_fastest_cells": [-16.9, -13.8]}}, "by_cell": {"cell 1": {"search": "16 paths that a learned potential proposed, 380 pulls and 18 bands met 212 sites and 70 converged saddles, in 19,340 force calls, of which the last 4,851 gained little or nothing. It had gone on from a lower site that was found after it first ended.", "barrier_eV": {"r²SCAN": 3.59, "r²SCAN+rVV10": 3.58, "PBEsol": 3.39, "HSE06": 3.61, "DD-PBE0": 3.61}, "r²SCAN": {"lowest_site": {"film's_bonds_changed": {"broken": {"Zn–O": 4, "Sn–O": 2}, "made": {"Sn–O": 3, "Zn–O": 5}}, "neighbours_Å": "O 2.11, O 2.30, O 2.31, O 2.32, O 2.38, O 2.41, O 2.76, O 3.12", "guest's_Bader_charge_e": 2.28, "cell's_moment_μB": 0, "film's_strain_energy_eV": 5.34, "atoms_within_3.6_Å_of_the_guest_xyz": "O -1.10 1.52 -0.95; O -1.51 -1.71 -0.30; O -0.48 -0.55 2.19; O 2.06 0.20 1.05; O 1.16 -1.74 -1.13; O 1.56 1.19 -1.40; O -0.73 2.08 1.66; O -0.75 -0.69 -2.95; Sn -0.61 -2.49 -1.96; Zn 2.31 -0.42 -2.24; Zn 0.18 2.34 -2.27; Sn 1.53 -0.33 2.94; Sn 2.95 1.85 -0.09; Zn -0.98 -3.23 0.89; O 0.95 -2.98 1.61; Sn -1.72 0.89 2.99"}, "highest_top": {"distance_from_the_lowest_site_Å": 3.4, "film's_bonds_changed_since_then": {"broken": {"Sn–O": 2, "Zn–O": 7}, "made": {"Zn–O": 7, "Sn–O": 2}}, "neighbours_Å": "O 2.08, O 2.13, O 2.18, O 2.31, O 2.79, O 2.79", "guest's_Bader_charge_e": 2.2, "cell's_moment_μB": 0, "film's_strain_energy_eV": 6.18, "atoms_within_3.6_Å_of_the_guest_xyz": "O 0.52 -2.02 0.00; O 0.07 1.91 0.93; O -0.94 -0.64 -1.86; O -2.17 -0.06 0.79; Zn -0.40 2.64 -0.77; O 2.39 1.33 -0.55; O 0.31 -0.48 2.73; Zn -1.39 0.55 2.46; Zn 1.77 -1.86 -1.65; Sn -1.03 -2.54 -1.34; Sn 2.09 2.09 1.28; O 0.16 2.02 -2.59; O 1.42 -0.51 -3.02; O -2.31 2.17 -1.19"}, "hops": [{"top_eV": 3.59, "neighbours_at_the_top_Å": "O 2.08, O 2.13, O 2.18, O 2.31, O 2.79, O 2.79", "next_site_eV": 1.88, "neighbours_there_Å": "O 2.14, O 2.21, O 2.23, O 2.29, O 2.32, O 2.42, O 2.54, Zn 2.70", "guest_moves_Å": 3.7, "film's_largest_move_Å": 4.7, "lesser_sites_passed": 5}, {"top_eV": 3.54, "neighbours_at_the_top_Å": "O 2.06, O 2.16, O 2.17, O 2.52, O 2.60, O 2.70, O 2.77, O 2.93", "next_site_eV": 0.96, "neighbours_there_Å": "O 2.14, O 2.14, O 2.18, O 2.30, O 2.35, O 2.42, O 2.91", "guest_moves_Å": 0.6, "film's_largest_move_Å": 4.1, "lesser_sites_passed": 2}, {"top_eV": 3.25, "neighbours_at_the_top_Å": "O 2.02, O 2.18, O 2.24, O 2.35, O 2.36, O 2.65, O 2.91", "next_site_eV": 0.55, "neighbours_there_Å": "O 2.24, O 2.26, O 2.31, O 2.35, O 2.35, O 2.45, O 2.79", "guest_moves_Å": 5.8, "film's_largest_move_Å": 3.1, "lesser_sites_passed": 7}, {"top_eV": 2.6, "neighbours_at_the_top_Å": "O 2.13, O 2.17, O 2.24, O 2.27, O 2.44, O 2.93, O 3.13", "next_site_eV": 0.57, "neighbours_there_Å": "O 2.17, O 2.22, O 2.24, O 2.26, O 2.28, O 2.56, O 3.02", "guest_moves_Å": 2.5, "film's_largest_move_Å": 1.9, "lesser_sites_passed": 1}, {"top_eV": 3.34, "neighbours_at_the_top_Å": "O 2.13, O 2.16, O 2.26, O 2.37, O 2.42, O 2.42, Zn 2.73, O 2.96, O 3.12", "next_site_eV": 1.13, "neighbours_there_Å": "O 2.22, O 2.23, O 2.25, O 2.27, O 2.27, O 2.58", "guest_moves_Å": 0.4, "film's_largest_move_Å": 4.2, "lesser_sites_passed": 1}, {"top_eV": 3.15, "neighbours_at_the_top_Å": "O 2.13, O 2.18, O 2.21, O 2.27, O 2.40, O 2.44", "next_site_eV": 3.15, "neighbours_there_Å": "O 2.15, O 2.18, O 2.21, O 2.26, O 2.42, O 2.43", "guest_moves_Å": 1.5, "film's_largest_move_Å": 1.0}], "film's_bonds_changed_at_the_end": {"broken": {"Zn–O": 11, "Sn–O": 4}, "made": {"Zn–O": 8, "Sn–O": 2}}, "lasting_change_in_the_film_eV": 1.42}}, "cell 2": {"search": "6 paths that a learned potential proposed, 157 pulls and 5 bands met 132 sites and 30 converged saddles, in 9,527 force calls, of which the last 4,680 gained little or nothing.", "barrier_eV": {"r²SCAN": 3.99, "r²SCAN+rVV10": 4.04, "PBEsol": 3.8, "HSE06": 3.85, "DD-PBE0": 3.89}, "r²SCAN": {"lowest_site": {"film's_bonds_changed": {"broken": {"Zn–O": 1}, "made": {"Zn–O": 1}}, "neighbours_Å": "O 2.26, O 2.35, O 2.36, O 2.37, O 2.42, O 2.46, O 2.46, O 2.66, O 2.75", "guest's_Bader_charge_e": 2.26, "cell's_moment_μB": 0, "film's_strain_energy_eV": 4.37, "atoms_within_3.6_Å_of_the_guest_xyz": "O -1.16 -1.85 -0.57; O 0.87 -1.49 1.59; O -0.20 2.35 -0.11; O -1.99 -0.28 1.26; O 0.63 0.90 -2.16; O 2.33 0.73 -0.32; O 0.75 1.13 2.06; O 1.61 -1.77 -1.17; O -2.26 0.55 -1.46; Zn -1.03 -1.72 2.37; Sn 1.78 2.48 0.84; Sn -2.98 -1.09 -0.45; Zn -0.09 -2.50 -2.04; Sn 2.36 -0.19 -2.26; Zn -1.14 0.25 -3.12; Sn 0.41 2.89 -2.01; Sn 2.32 -2.62 0.61"}, "highest_top": {"distance_from_the_lowest_site_Å": 6.8, "film's_bonds_changed_since_then": {"broken": {"Zn–O": 5, "Sn–O": 5}, "made": {"Sn–O": 5, "Zn–O": 7}}, "neighbours_Å": "O 2.02, O 2.10, O 2.15, O 2.21, O 3.10", "guest's_Bader_charge_e": 2.15, "cell's_moment_μB": 0, "film's_strain_energy_eV": 6.53, "atoms_within_3.6_Å_of_the_guest_xyz": "O 1.60 1.17 -0.36; O -0.68 0.96 1.75; O 0.04 -2.05 0.66; O -1.73 0.71 -1.18; Zn -2.09 1.70 0.57; Zn -1.77 -1.18 -2.13; O 2.74 -1.44 0.04; Sn 1.70 -2.00 1.75; O -0.14 -2.23 -2.27; O 1.86 -0.27 2.62; O 0.16 0.76 -3.18; Zn 1.02 1.37 2.88; Sn 0.43 -3.32 -0.81; Zn 1.54 2.85 -1.27; O -3.21 0.00 1.40; Sn 3.39 0.36 -0.86; Sn -1.24 2.02 -2.62"}, "hops": [{"top_eV": 2.44, "neighbours_at_the_top_Å": "O 2.14, O 2.15, O 2.19, O 2.26, O 2.42, O 2.71, Zn 3.24", "next_site_eV": 1.73, "neighbours_there_Å": "O 2.12, O 2.18, O 2.19, O 2.26, O 2.29, O 2.31", "guest_moves_Å": 2.8, "film's_largest_move_Å": 3.3, "lesser_sites_passed": 1}, {"top_eV": 2.53, "neighbours_at_the_top_Å": "O 2.08, O 2.15, O 2.19, O 2.20, O 2.22", "next_site_eV": 1.39, "neighbours_there_Å": "O 2.23, O 2.26, O 2.28, O 2.30, O 2.38, O 2.40, O 2.53, O 3.12", "guest_moves_Å": 2.2, "film's_largest_move_Å": 3.9, "lesser_sites_passed": 3}, {"top_eV": 3.99, "neighbours_at_the_top_Å": "O 2.02, O 2.10, O 2.15, O 2.21, O 3.10", "next_site_eV": 0.45, "neighbours_there_Å": "O 2.25, O 2.25, O 2.27, O 2.31, O 2.37, O 2.54, O 2.70", "guest_moves_Å": 4.9, "film's_largest_move_Å": 2.0, "lesser_sites_passed": 6}, {"top_eV": 1.9, "neighbours_at_the_top_Å": "O 2.11, O 2.23, O 2.24, O 2.30, O 2.35, O 2.66, O 2.99, O 3.04", "next_site_eV": 1.25, "neighbours_there_Å": "O 2.12, O 2.21, O 2.25, O 2.29, O 2.35, O 2.38, O 2.62", "guest_moves_Å": 2.3, "film's_largest_move_Å": 1.9, "lesser_sites_passed": 1}, {"top_eV": 3.9, "neighbours_at_the_top_Å": "O 2.12, O 2.20, O 2.27, O 2.29, O 2.33, O 2.35, Zn 2.68", "next_site_eV": 1.45, "neighbours_there_Å": "O 2.15, O 2.16, O 2.19, O 2.19, O 2.53, O 2.54, O 2.63", "guest_moves_Å": 2.5, "film's_largest_move_Å": 3.2, "lesser_sites_passed": 1}, {"top_eV": 2.61, "neighbours_at_the_top_Å": "O 2.13, O 2.13, O 2.17, O 2.19, O 2.25, O 3.16", "next_site_eV": 1.72, "neighbours_there_Å": "O 2.13, O 2.17, O 2.25, O 2.35, O 2.46, O 2.66", "guest_moves_Å": 3.7, "film's_largest_move_Å": 2.8, "lesser_sites_passed": 13}], "film's_bonds_changed_at_the_end": {"broken": {"Sn–O": 1, "Zn–O": 5}, "made": {"Zn–O": 7}}, "lasting_change_in_the_film_eV": 0.0}}}, "doubts": ["Some of these results are doubtful; see the notes after them."], "notes_on_the_results": {"doubts": ["In cell 1 the guest leaves the film damaged, so a lower way probably exists, which may be a collective one."]}, "run_times": ["further relaxations at one charge, in r²SCAN at the searches' cutoff, in our DFT code, 2 runs (106 atoms): 70 to 88 s each on one H100.", "a stretch of the search for hops, in r²SCAN at the searches' cutoff, in our DFT code, 6 runs (106 atoms): 317 to 505 s each on one H100.", "searches for saddles and their ends with a learned potential, and not DFT, 6 runs (106 atoms): 251 to 756 s each on one shared H100.", "saddles from proposed paths, in r²SCAN at the searches' cutoff, in our DFT code, 3 runs (106 atoms): 119 to 262 s each on one H100.", "bands that could complete a lower chain, in r²SCAN at the searches' cutoff, in our DFT code, 2 runs (106 atoms): 39 to 45 s each on one H100.", "relaxations of the film with the guest taken out, in r²SCAN at the searches' cutoff, in our DFT code, 3 runs (105 atoms): 216 to 564 s each on 4 vCPUs (AMD EPYC 9755).", "single points in r²SCAN, with the search for lower states, in our DFT code, 8 runs (105 to 106 atoms): 125 to 709 s each on 8 vCPUs (AMD EPYC 9755).", "single points in r²SCAN, then r²SCAN+rVV10, then PBEsol, with the search for lower states, in our DFT code, 6 runs (106 atoms): 175 to 215 s each on 8 vCPUs (AMD EPYC 9755).", "single points in HSE06, then DD-PBE0, with the search for lower states, in our DFT code, 6 runs (106 atoms): 28 to 39 s each on one H100."]}